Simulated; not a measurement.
{"formula": "Y4PdIn3", "space_group": "P4/mmm", "property": "electric field gradients and quadrupole couplings", "method": {"name": "r²SCAN", "program": "our DFT code", "known_error": "In our tests on 74 crystals, none a known magnet or with a U, 83 quadrupole couplings lay typically 10% from the measured ones, but small ones can be far off, and in four salts with nearly degenerate d orbitals Fe's Mössbauer splittings were mostly 1.6 to 3 times too large."}, "notes": ["The gradients are for atoms at rest. Vzz is the tensor's principal value of largest size. A coupling is the size of eQVzz/h, for the isotope's tabulated quadrupole moment Q (Stone, IAEA, INDC(NDS)-0833, 2021). A site's number counts its element's sites in the structure's order.", "Spin–orbit coupling is left out, which can move the gradients at and beside In. In our tests it moved some heavy elements' by next to nothing, and Bi's in Bi₂Se₃ by over half.", "The gradient at Pd is what is left of large parts that cancel. In our repeats of gradients over 0.3 × 10²¹ V/m² that passed our other checks, our DFT code's and VASP's sizes differed by over a quarter at 3 of 36 sites of Pd and 12 of 55 of Pt.", "The gradients are those of the magnetic state, whose order, uneven filling of the orbitals or slight distortion can give a site a gradient or an asymmetry that the structure's symmetry forbids. Where it makes a site's atoms differ, the largest is given. An NQR line leaves out the hyperfine field of that order, which would split it."], "caution": "Some of these results are doubtful; see the notes after them.", "values": {"sites": {"Y1": {"Vzz_1e21_V_per_m2": 0.62, "asymmetry": 0.0}, "Y2": {"Vzz_1e21_V_per_m2": 0.5, "asymmetry": 0.0}, "Pd": {"Vzz_1e21_V_per_m2": 2.01, "asymmetry": 0.0, "isotope": "105Pd", "quadrupole_coupling_size_MHz": 32.0, "highest_NQR_line_MHz": 9.61}, "In1": {"Vzz_1e21_V_per_m2": -10.1, "asymmetry": 0.0, "Vzz_axis": "along c", "isotope": "115In", "quadrupole_coupling_size_MHz": 188, "highest_NQR_line_MHz": 31.3}, "In2": {"Vzz_1e21_V_per_m2": -10.3, "asymmetry": 0.0, "Vzz_axis": "along c", "isotope": "115In", "quadrupole_coupling_size_MHz": 192, "highest_NQR_line_MHz": 32.0}}}, "structure": {"cell": {"a": 3.528, "c": 16.231}, "sites": [["Y", "2g", 0, 0, 0.1055], ["Y", "2g", 0, 0, 0.368], ["Pd", "1c", 0.5, 0.5, 0], ["In", "1d", 0.5, 0.5, 0.5], ["In", "2h", 0.5, 0.5, 0.2378]], "relaxed_in": "r²SCAN", "starting_structure": "a calculated one from the Alexandria database"}, "ground_state": {"method": "r²SCAN", "program": "our DFT code", "energy_above_hull_meV_per_atom": 51, "magnetic_order": "antiferromagnetic", "kind_of_order_is_decided_in_this_method": false}, "notes_on_the_results": {"notes": ["By Löwdin's projections, In1's p orbital along the axis of Vzz holds 0.90 electrons, and the two across it 0.73 each on average; In2's p orbital along the axis of Vzz holds 0.93 electrons, and the two across it 0.75 each on average. These counts move charge from anions to cations, so they compare only between sites with like neighbours, and to about 0.03 electron. In our tests an imbalance of under 0.2 electron followed the gradient poorly.", "At Y1, Y2 and Pd, a coarser mesh of k-points may change the gradient by up to a quarter, or by 0.04 × 10²¹ V/m² where it is small.", "The remaining notes are on the crystal's structure and ground state.", "The magnetic order is undecided, since the lowest states are too close to rank with confidence. Only some starts reach its moments, and DFT often gives such a metal moments that the real one lacks, so this one's may not be real."]}, "run_times": {"this_property": ["Our DFT code, r²SCAN single point with electric field gradients, 2 runs (8 atoms, spin-polarised): 64 s (900 k-points) and 1.7 min (1,944 k-points) on 16 vCPUs (AMD EPYC).", "Our DFT code, r²SCAN single point (8 atoms, 484 k-points, spin-polarised): 2.2 min on 4 vCPUs (AMD EPYC).", "Together these used 54 vCPU-minutes."]}}